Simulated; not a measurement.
{"material": "amorphous Y₂O₃ on InGaAs₂", "family": "amorphous insulators on silicon, germanium and other cubic channels", "design": {"channel": "InGaAs2", "host": "Y", "guest": null, "share": 0.5, "nitrogen": 0}, "what": "one periodic stack of amorphous Y₂O₃ and InGaAs₂(001), with two interfaces", "formula": "Ga24In24Y54As40O93", "method": "A stack is periodic, with two abrupt interfaces on InGaAs₂(001), and has no native oxide, interlayer, hydrogen or fixed charge. Both of the channel's faces end in Ga and In. The insulator has just enough extra anions to take the electrons of the faces' cut bonds. The channel is an unstrained, ordered cell of eight atoms, and not a random alloy. The insulator was melted and quenched between the faces by the learned potential PET-MAD, with every mass set to 25 u, under restraints that keep the channel whole, its back bonds free of anions, the anions apart and the film unpolarised. Then r²SCAN relaxed it for up to about eight steps at one k-point, with the channel's inner planes held, and lined up the two sides by the potentials at their atoms. The insulator's edges are medians over 6 cells of the glass alone, which PET-MAD quenched and r²SCAN relaxed. They are from PBE0 with 1/ε∞ of exact exchange, in one snapshot of PET-MAD's zero-point and 300 K vibrations. The channel's edges are HSE06's at r²SCAN's lattice, with the valence edge raised as spin–orbit coupling raises r²SCAN's. The code is our DFT code, but for the channel's lattice and spin–orbit shift and the glass's ε∞, which are VASP's.", "check_against_measurements": {"summary": "This method failed its check, against internal photoemission from one group on 12 channels and photoemission from seven groups on silicon. Between channels, a change in the insulator's conduction edge over the channel's valence edge was 0.68 eV off (root mean square), where 0.5 was allowed and predicting no change gives 0.70. A change of insulator was 0.69 eV off for electrons, against 0.64, and 0.87 for holes, against 0.92. Without silica, both were about twice as far off as predicting no change. Against internal photoemission, the conduction edges of insulators other than silica lay 0.5 eV too low on silicon, on average, and 0.5 eV too high on germanium. Barriers for holes were 0.7 eV too high on average, and Al₂O₃'s and HfO₂'s on silicon 0.9 to 2.3 eV too high. Nine of the alloy channels weren't compared, SiGe among them. The channel's gap, which the barrier for electrons subtracts, is unchecked, as are the density, the permittivity and the bonds.", "properties": {}}, "caveats": ["The potential feels no long-range field, and it sets where the ions near the interface end up, and so the interface's dipole. Melting eight pairs again in r²SCAN moved their mean barriers by up to 0.7 eV, and the standard errors leave that out.", "A stack has a gap if r²SCAN gives it over 0.3 eV at its one k-point. The others are averaged in, and the mean is unsound if they are the majority.", "By our own rule, a cell is partly crystallised if its cations' strongest Bragg peak is over half a perfect crystal's. Glassy ones have 0.15 to 0.4 of it, and some lie between.", "The hybrid's gaps of these glasses can miss those of real films by about 2 eV either way. Silica's is 9.9 eV against a measured 8.9 (Afanas'ev and Stesmans, 2000)."], "this_stack": {"electron_barrier_ev": 2.319, "hole_barrier_ev": 2.625, "r2scan_gap_at_one_k_point_ev": 1.476}, "mean_of_all_stacks": {"electron_barrier_ev": 2.441, "hole_barrier_ev": 2.502, "percent_with_a_gap": 100.0}, "partly_crystallised": false, "strongest_bragg_peak_of_the_cations": 0.236, "mean_atom_of_the_channel_faces": {"bonds_to_insulator_anions": 2.25, "bonds_to_insulator_cations": 0.0, "bonds_along_the_face": 0.0, "share_with_under_four_bonds": 0.0}, "largest_force_left_ev_angstrom": 0.064, "quench_ps": 13.8, "structure_from_learned_potential": {"lattice_angstrom": [[11.782, 0.0, 0.0], [0.0, 11.782, 0.0], [0.0, 0.0, 32.693]], "sites_fractional": [["Ga", 0.0034, 0.9711, 0.4453], ["In", 0.2825, 0.2999, 0.4716], ["Ga", 0.0281, 0.5085, 0.4494], ["In", 0.2994, 0.7912, 0.4616], ["Ga", 0.4961, 0.0035, 0.4377], ["In", 0.7036, 0.1907, 0.4483], ["Ga", 0.4942, 0.5101, 0.4483], ["In", 0.7893, 0.775, 0.4558], ["As", 0.1348, 0.3689, 0.4096], ["As", 0.3735, 0.1454, 0.4069], ["As", 0.132, 0.8583, 0.4049], ["As", 0.3849, 0.6416, 0.4065], ["As", 0.611, 0.3675, 0.4077], ["As", 0.8818, 0.1164, 0.4071], ["As", 0.6252, 0.865, 0.4063], ["As", 0.8907, 0.6251, 0.4083], ["Ga", 0.0027, 0.251, 0.3627], ["In", 0.2505, 0.0041, 0.3617], ["Ga", 0.004, 0.7492, 0.3602], ["In", 0.2529, 0.5038, 0.3618], ["Ga", 0.4957, 0.2496, 0.3596], ["In", 0.7484, 0.9976, 0.3594], ["Ga", 0.5037, 0.7507, 0.3595], ["In", 0.7495, 0.4983, 0.3622], ["As", 0.1151, 0.125, 0.3153], ["As", 0.385, 0.375, 0.3153], ["As", 0.1151, 0.625, 0.3153], ["As", 0.385, 0.875, 0.3153], ["As", 0.6151, 0.125, 0.3153], ["As", 0.885, 0.375, 0.3153], ["As", 0.6151, 0.625, 0.3153], ["As", 0.885, 0.875, 0.3153], ["Ga", 0.0, 0.0, 0.2703], ["In", 0.25, 0.25, 0.2703], ["Ga", 0.0, 0.5, 0.2703], ["In", 0.25, 0.75, 0.2703], ["Ga", 0.5, 0.0, 0.2703], ["In", 0.75, 0.25, 0.2703], ["Ga", 0.5, 0.5, 0.2703], ["In", 0.75, 0.75, 0.2703], ["As", 0.1151, 0.375, 0.2252], ["As", 0.385, 0.125, 0.2252], ["As", 0.1151, 0.875, 0.2252], ["As", 0.385, 0.625, 0.2252], ["As", 0.6151, 0.375, 0.2252], ["As", 0.885, 0.125, 0.2252], ["As", 0.6151, 0.875, 0.2252], ["As", 0.885, 0.625, 0.2252], ["Ga", 0.0, 0.25, 0.1802], ["In", 0.25, 0.0, 0.1802], ["Ga", 0.0, 0.75, 0.1802], ["In", 0.25, 0.5, 0.1802], ["Ga", 0.5, 0.25, 0.1802], ["In", 0.75, 0.0, 0.1802], ["Ga", 0.5, 0.75, 0.1802], ["In", 0.75, 0.5, 0.1802], ["As", 0.1151, 0.125, 0.1351], ["As", 0.385, 0.375, 0.1351], ["As", 0.1151, 0.625, 0.1351], ["As", 0.385, 0.875, 0.1351], ["As", 0.6151, 0.125, 0.1351], ["As", 0.885, 0.375, 0.1351], ["As", 0.6151, 0.625, 0.1351], ["As", 0.885, 0.875, 0.1351], ["Ga", 0.995, 0.0057, 0.0905], ["In", 0.2474, 0.2526, 0.0888], ["Ga", 0.0039, 0.4997, 0.0889], ["In", 0.249, 0.7496, 0.0894], ["Ga", 0.4923, 0.0104, 0.091], ["In", 0.7414, 0.2575, 0.0883], ["Ga", 0.4994, 0.4997, 0.089], ["In", 0.7511, 0.7459, 0.09], ["As", 0.1191, 0.3788, 0.0408], ["As", 0.376, 0.1279, 0.041], ["As", 0.1147, 0.8868, 0.0466], ["As", 0.3738, 0.6188, 0.0427], ["As", 0.6192, 0.3898, 0.0418], ["As", 0.8743, 0.1213, 0.0411], ["As", 0.6122, 0.8838, 0.0516], ["As", 0.8966, 0.6307, 0.042], ["Ga", 0.0019, 0.2441, 0.0005], ["In", 0.2526, 0.9875, 0.9952], ["Ga", 1.0, 0.7769, 0.999], ["In", 0.2517, 0.4895, 0.9856], ["Ga", 0.4846, 0.2646, 0.9978], ["In", 0.7544, 0.9652, 0.998], ["Ga", 0.4866, 0.7724, 0.0091], ["In", 0.8072, 0.4921, 0.9899], ["O", 0.8421, 0.5105, 0.6496], ["O", 0.448, 0.7529, 0.6047], ["O", 0.8718, 0.984, 0.815], ["O", 0.678, 0.4218, 0.9531], ["O", 0.4026, 0.3812, 0.972], ["Y", 0.3767, 0.9369, 0.8329], ["O", 0.7826, 0.5259, 0.7372], ["O", 0.3975, 0.419, 0.7183], ["O", 0.2611, 0.6216, 0.7578], ["O", 0.7603, 0.2714, 0.5], ["O", 0.2635, 0.3705, 0.7877], ["Y", 0.9759, 0.2084, 0.5009], ["O", 0.0038, 0.8205, 0.7808], ["Y", 0.0201, 0.6499, 0.9057], ["O", 0.9726, 0.8856, 0.5789], ["O", 0.7151, 0.5387, 0.8303], ["Y", 0.0061, 0.2884, 0.7542], ["O", 0.9517, 0.628, 0.5676], ["O", 0.1164, 0.1302, 0.5456], ["Y", 0.2241, 0.1449, 0.894], ["O", 0.4034, 0.8462, 0.8899], ["O", 0.3506, 0.2022, 0.5212], ["O", 0.8065, 0.0592, 0.6084], ["Y", 0.7464, 0.4664, 0.8914], ["Y", 0.8733, 0.4847, 0.8026], ["O", 0.5946, 0.0747, 0.4745], ["Y", 0.5867, 0.8538, 0.6308], ["O", 0.5972, 0.9022, 0.5583], ["O", 0.9699, 0.8336, 0.8862], ["O", 0.5052, 0.9223, 0.786], ["O", 0.74, 0.8039, 0.7792], ["O", 0.659, 0.9236, 0.9469], ["Y", 0.5217, 0.5345, 0.9566], ["Y", 0.5727, 0.6494, 0.8399], ["O", 0.942, 0.9855, 0.6847], ["Y", 0.6838, 0.4244, 0.6742], ["Y", 0.9162, 0.8334, 0.6451], ["Y", 0.4339, 0.4433, 0.7867], ["O", 0.798, 0.4511, 0.5528], ["O", 0.2152, 0.8571, 0.8171], ["O", 0.6113, 0.6012, 0.9032], ["Y", 0.7517, 0.4507, 0.4911], ["Y", 0.4368, 0.2721, 0.6801], ["O", 0.5991, 0.0187, 0.6603], ["O", 0.1896, 0.8548, 0.5099], ["O", 0.3438, 0.592, 0.9385], ["O", 0.6288, 0.2642, 0.7038], ["O", 0.0904, 0.5923, 0.493], ["Y", 0.7857, 0.6033, 0.5935], ["Y", 0.8511, 0.1785, 0.8541], ["O", 0.0776, 0.1877, 0.9547], ["Y", 0.0811, 0.1147, 0.6915], ["O", 0.0872, 0.0871, 0.4677], ["Y", 0.9863, 0.0729, 0.5866], ["Y", 0.5011, 0.0505, 0.535], ["Y", 0.8713, 0.7865, 0.8319], ["O", 0.3452, 0.2486, 0.62], ["O", 0.3948, 0.9421, 0.4757], ["O", 0.3866, 0.8632, 0.9766], ["Y", 0.1421, 0.6957, 0.8042], ["O", 0.691, 0.1356, 0.8248], ["O", 0.5717, 0.1626, 0.9672], ["O", 0.3407, 0.9889, 0.5612], ["O", 0.691, 0.2813, 0.8878], ["O", 0.967, 0.6257, 0.8357], ["Y", 0.3133, 0.811, 0.5653], ["O", 0.1897, 0.6546, 0.8715], ["Y", 0.4926, 0.9886, 0.9285], ["Y", 0.681, 0.2257, 0.7677], ["O", 0.7578, 0.7932, 0.6113], ["Y", 0.2353, 0.04, 0.5081], ["Y", 0.1495, 0.5884, 0.6296], ["Y", 0.4642, 0.5675, 0.6234], ["Y", 0.035, 0.3433, 0.9162], ["Y", 0.2767, 0.4932, 0.884], ["O", 0.0864, 0.1095, 0.7637], ["O", 0.0326, 0.7029, 0.6592], ["O", 0.517, 0.28, 0.7988], ["Y", 0.5695, 0.7078, 0.531], ["O", 0.8684, 0.083, 0.5314], ["O", 0.5361, 0.3874, 0.6332], ["O", 0.9536, 0.2781, 0.5668], ["O", 0.8313, 0.7623, 0.702], ["O", 0.5411, 0.0151, 0.8643], ["O", 0.7797, 0.2873, 0.635], ["Y", 0.7872, 0.9157, 0.553], ["O", 0.5229, 0.8101, 0.6996], ["O", 0.1959, 0.3237, 0.8848], ["O", 0.8865, 0.8624, 0.9719], ["O", 0.6036, 0.5704, 0.4823], ["O", 0.6971, 0.7953, 0.8628], ["O", 0.9339, 0.4122, 0.48], ["O", 0.3966, 0.1255, 0.7235], ["Y", 0.529, 0.9873, 0.7228], ["Y", 0.9642, 0.346, 0.6405], ["Y", 0.4601, 0.3177, 0.5766], ["O", 0.3812, 0.7036, 0.5138], ["O", 0.6059, 0.5942, 0.5782], ["O", 0.3572, 0.476, 0.576], ["Y", 0.6658, 0.9523, 0.8196], ["O", 0.1927, 0.9735, 0.9345], ["O", 0.5794, 0.5891, 0.6795], ["Y", 0.715, 0.7511, 0.929], ["O", 0.5252, 0.6166, 0.7709], ["Y", 0.6759, 0.6819, 0.7322], ["O", 0.5925, 0.694, 0.9781], ["O", 0.3812, 0.4457, 0.4801], ["O", 0.8467, 0.5961, 0.9307], ["Y", 0.9964, 0.4617, 0.5437], ["O", 0.1655, 0.3681, 0.5186], ["O", 0.0394, 0.096, 0.8689], ["O", 0.3078, 0.592, 0.6655], ["O", 0.2661, 0.0897, 0.8282], ["O", 0.8452, 0.1118, 0.9184], ["O", 0.8487, 0.2919, 0.7898], ["O", 0.5861, 0.1895, 0.5641], ["O", 0.8963, 0.34, 0.9705], ["O", 0.9075, 0.3755, 0.8681], ["O", 0.1745, 0.2679, 0.7177], ["Y", 0.0785, 0.9872, 0.8147], ["Y", 0.8637, 0.9129, 0.7451], ["Y", 0.4114, 0.6575, 0.717], ["O", 0.7513, 0.7504, 0.5175], ["Y", 0.5397, 0.2007, 0.8608], ["O", 0.9265, 0.8717, 0.481], ["Y", 0.7545, 0.124, 0.6694], ["O", 0.4316, 0.518, 0.8484], ["O", 0.9339, 0.2295, 0.6982], ["O", 0.0809, 0.1832, 0.6308], ["O", 0.7109, 0.0483, 0.7396], ["O", 0.0219, 0.477, 0.7594], ["Y", 0.7656, 0.2326, 0.5688], ["Y", 0.9381, 0.5874, 0.7025], ["Y", 0.7336, 0.2319, 0.95], ["Y", 0.2779, 0.1942, 0.7708], ["Y", 0.0372, 0.7563, 0.531], ["Y", 0.2736, 0.7713, 0.9258], ["O", 0.4014, 0.1429, 0.9053], ["O", 0.1002, 0.429, 0.5987], ["O", 0.0695, 0.4713, 0.6783], ["O", 0.1003, 0.7401, 0.9578], ["Y", 0.1913, 0.2707, 0.581], ["O", 0.1858, 0.6767, 0.5696], ["Y", 0.99, 0.9895, 0.9234], ["Y", 0.2096, 0.4584, 0.7257], ["Y", 0.2689, 0.5428, 0.5243], ["O", 0.121, 0.4967, 0.9354]]}, "structure_after_r2scan": {"lattice_angstrom": [[11.782, 0.0, 0.0], [0.0, 11.782, 0.0], [0.0, 0.0, 32.693]], "sites_fractional": [["Ga", 0.0032, 0.9722, 0.4473], ["In", 0.2962, 0.2881, 0.4708], ["Ga", 0.0255, 0.4975, 0.4502], ["In", 0.3067, 0.7855, 0.4613], ["Ga", 0.5039, 1.0, 0.4379], ["In", 0.7056, 0.1985, 0.452], ["Ga", 0.4991, 0.5069, 0.4467], ["In", 0.7937, 0.7679, 0.4566], ["As", 0.1364, 0.3625, 0.41], ["As", 0.3788, 0.1409, 0.407], ["As", 0.1302, 0.8548, 0.4066], ["As", 0.3869, 0.6389, 0.4056], ["As", 0.6129, 0.365, 0.4064], ["As", 0.8824, 0.1206, 0.4098], ["As", 0.6296, 0.86, 0.4066], ["As", 0.8946, 0.6213, 0.4082], ["Ga", 0.0029, 0.2513, 0.3632], ["In", 0.2475, 0.0015, 0.3628], ["Ga", 0.0048, 0.7494, 0.3604], ["In", 0.2509, 0.5019, 0.3624], ["Ga", 0.4971, 0.25, 0.3593], ["In", 0.7509, 0.9997, 0.3609], ["Ga", 0.5045, 0.7507, 0.3593], ["In", 0.7497, 0.4978, 0.3626], ["As", 0.1151, 0.125, 0.3153], ["As", 0.385, 0.375, 0.3153], ["As", 0.1151, 0.625, 0.3153], ["As", 0.385, 0.875, 0.3153], ["As", 0.6151, 0.125, 0.3153], ["As", 0.885, 0.375, 0.3153], ["As", 0.6151, 0.625, 0.3153], ["As", 0.885, 0.875, 0.3153], ["Ga", 0.0, 0.0, 0.2703], ["In", 0.25, 0.25, 0.2703], ["Ga", 0.0, 0.5, 0.2703], ["In", 0.25, 0.75, 0.2703], ["Ga", 0.5, 0.0, 0.2703], ["In", 0.75, 0.25, 0.2703], ["Ga", 0.5, 0.5, 0.2703], ["In", 0.75, 0.75, 0.2703], ["As", 0.1151, 0.375, 0.2252], ["As", 0.385, 0.125, 0.2252], ["As", 0.1151, 0.875, 0.2252], ["As", 0.385, 0.625, 0.2252], ["As", 0.6151, 0.375, 0.2252], ["As", 0.885, 0.125, 0.2252], ["As", 0.6151, 0.875, 0.2252], ["As", 0.885, 0.625, 0.2252], ["Ga", 0.0, 0.25, 0.1802], ["In", 0.25, 0.0, 0.1802], ["Ga", 0.0, 0.75, 0.1802], ["In", 0.25, 0.5, 0.1802], ["Ga", 0.5, 0.25, 0.1802], ["In", 0.75, 0.0, 0.1802], ["Ga", 0.5, 0.75, 0.1802], ["In", 0.75, 0.5, 0.1802], ["As", 0.1151, 0.125, 0.1351], ["As", 0.385, 0.375, 0.1351], ["As", 0.1151, 0.625, 0.1351], ["As", 0.385, 0.875, 0.1351], ["As", 0.6151, 0.125, 0.1351], ["As", 0.885, 0.375, 0.1351], ["As", 0.6151, 0.625, 0.1351], ["As", 0.885, 0.875, 0.1351], ["Ga", 0.9962, 0.004, 0.0902], ["In", 0.248, 0.2515, 0.0884], ["Ga", 0.0039, 0.4996, 0.0884], ["In", 0.2491, 0.7488, 0.0893], ["Ga", 0.4942, 0.0085, 0.0906], ["In", 0.7439, 0.2547, 0.0881], ["Ga", 0.4998, 0.4996, 0.0887], ["In", 0.7511, 0.7457, 0.0894], ["As", 0.1185, 0.3774, 0.0406], ["As", 0.3774, 0.1249, 0.0412], ["As", 0.1156, 0.8851, 0.046], ["As", 0.3723, 0.6162, 0.0425], ["As", 0.6209, 0.3883, 0.0422], ["As", 0.8735, 0.116, 0.041], ["As", 0.613, 0.8824, 0.0502], ["As", 0.8969, 0.6308, 0.0414], ["Ga", 0.0008, 0.2402, 0.0012], ["In", 0.2556, 0.9831, 0.9948], ["Ga", 0.0007, 0.7755, 0.9982], ["In", 0.253, 0.4846, 0.9849], ["Ga", 0.4883, 0.2615, 0.9989], ["In", 0.7542, 0.9627, 0.9957], ["Ga", 0.4868, 0.7678, 0.0088], ["In", 0.8075, 0.4896, 0.9898], ["O", 0.8518, 0.5047, 0.6506], ["O", 0.4727, 0.7404, 0.5962], ["O", 0.8736, 0.9755, 0.8142], ["O", 0.6791, 0.418, 0.9527], ["O", 0.4045, 0.3771, 0.9727], ["Y", 0.379, 0.929, 0.8315], ["O", 0.7912, 0.527, 0.7381], ["O", 0.3981, 0.4231, 0.7167], ["O", 0.26, 0.6159, 0.7555], ["O", 0.7128, 0.2904, 0.5051], ["O", 0.2706, 0.3608, 0.7879], ["Y", 0.0079, 0.2104, 0.5016], ["O", 0.0052, 0.8116, 0.78], ["Y", 0.0208, 0.6451, 0.9048], ["O", 0.9817, 0.8832, 0.5776], ["O", 0.7134, 0.5247, 0.8295], ["Y", 0.008, 0.2736, 0.7571], ["O", 0.9656, 0.6237, 0.5716], ["O", 0.1308, 0.1227, 0.547], ["Y", 0.2283, 0.1393, 0.8931], ["O", 0.402, 0.8417, 0.8892], ["O", 0.3646, 0.1944, 0.5222], ["O", 0.8161, 0.0493, 0.6066], ["Y", 0.7484, 0.4597, 0.891], ["Y", 0.8729, 0.4786, 0.8006], ["O", 0.6015, 0.0718, 0.4745], ["Y", 0.5981, 0.8501, 0.6278], ["O", 0.6142, 0.8968, 0.5555], ["O", 0.9791, 0.8312, 0.8835], ["O", 0.5075, 0.9167, 0.7844], ["O", 0.7424, 0.7972, 0.7779], ["O", 0.6586, 0.917, 0.9453], ["Y", 0.5216, 0.5287, 0.9553], ["Y", 0.5761, 0.6407, 0.8378], ["O", 0.9416, 0.9833, 0.6842], ["Y", 0.6917, 0.4157, 0.6723], ["Y", 0.9215, 0.8316, 0.6441], ["Y", 0.4391, 0.4362, 0.7859], ["O", 0.8168, 0.4448, 0.5569], ["O", 0.2166, 0.851, 0.816], ["O", 0.611, 0.5949, 0.9019], ["Y", 0.7507, 0.4615, 0.4971], ["Y", 0.4433, 0.27, 0.6798], ["O", 0.611, 0.009, 0.6601], ["O", 0.1979, 0.8465, 0.5105], ["O", 0.3437, 0.5862, 0.9376], ["O", 0.6338, 0.2596, 0.7032], ["O", 0.0901, 0.5811, 0.494], ["Y", 0.7956, 0.5993, 0.5946], ["Y", 0.8506, 0.1739, 0.8549], ["O", 0.0761, 0.1816, 0.9558], ["Y", 0.0849, 0.1079, 0.6921], ["O", 0.1014, 0.0792, 0.4686], ["Y", 0.9939, 0.0725, 0.5863], ["Y", 0.5131, 0.0431, 0.5352], ["Y", 0.8734, 0.7802, 0.831], ["O", 0.3545, 0.2421, 0.6205], ["O", 0.4023, 0.936, 0.4754], ["O", 0.3866, 0.8584, 0.9759], ["Y", 0.1435, 0.6903, 0.8033], ["O", 0.6922, 0.1286, 0.8246], ["O", 0.5766, 0.1581, 0.9693], ["O", 0.3551, 0.9756, 0.5618], ["O", 0.6906, 0.2743, 0.8877], ["O", 0.9664, 0.6181, 0.8352], ["Y", 0.3222, 0.7987, 0.5647], ["O", 0.1904, 0.6493, 0.8707], ["Y", 0.4921, 0.9816, 0.9273], ["Y", 0.6824, 0.2162, 0.7668], ["O", 0.7658, 0.7871, 0.6099], ["Y", 0.248, 0.0305, 0.5094], ["Y", 0.1535, 0.5874, 0.6291], ["Y", 0.4756, 0.5576, 0.6195], ["Y", 0.0372, 0.3358, 0.9168], ["Y", 0.2768, 0.4881, 0.8831], ["O", 0.0887, 0.0967, 0.7636], ["O", 0.0402, 0.7043, 0.6604], ["O", 0.5167, 0.27, 0.7974], ["Y", 0.5768, 0.7038, 0.5318], ["O", 0.8774, 0.0926, 0.5288], ["O", 0.5438, 0.3786, 0.6324], ["O", 0.9667, 0.2712, 0.5683], ["O", 0.8341, 0.7588, 0.7002], ["O", 0.5411, 0.0071, 0.863], ["O", 0.79, 0.2795, 0.6345], ["Y", 0.8018, 0.9141, 0.5493], ["O", 0.527, 0.8004, 0.697], ["O", 0.1985, 0.3179, 0.8853], ["O", 0.8899, 0.8629, 0.9708], ["O", 0.6055, 0.5733, 0.4804], ["O", 0.699, 0.7871, 0.8613], ["O", 0.9309, 0.4019, 0.4819], ["O", 0.405, 0.1207, 0.7225], ["Y", 0.5333, 0.9779, 0.7208], ["Y", 0.9732, 0.3414, 0.6409], ["Y", 0.472, 0.3037, 0.5757], ["O", 0.387, 0.6933, 0.5127], ["O", 0.6204, 0.5737, 0.5736], ["O", 0.3673, 0.4615, 0.5729], ["Y", 0.6675, 0.945, 0.8182], ["O", 0.1962, 0.9717, 0.9339], ["O", 0.5884, 0.5798, 0.6766], ["Y", 0.7125, 0.7439, 0.9278], ["O", 0.5293, 0.6083, 0.7691], ["Y", 0.6783, 0.6776, 0.7296], ["O", 0.5907, 0.6885, 0.9771], ["O", 0.3845, 0.4401, 0.4776], ["O", 0.8466, 0.5938, 0.9301], ["Y", 0.0042, 0.4565, 0.5449], ["O", 0.1673, 0.3501, 0.5167], ["O", 0.041, 0.093, 0.8687], ["O", 0.3211, 0.6033, 0.6578], ["O", 0.2721, 0.0836, 0.8282], ["O", 0.8467, 0.1068, 0.9192], ["O", 0.848, 0.2851, 0.79], ["O", 0.5965, 0.1714, 0.5696], ["O", 0.8967, 0.337, 0.9711], ["O", 0.908, 0.3658, 0.8694], ["O", 0.1776, 0.2583, 0.7193], ["Y", 0.0773, 0.9778, 0.8154], ["Y", 0.8663, 0.9065, 0.7444], ["Y", 0.4142, 0.6429, 0.714], ["O", 0.7648, 0.7332, 0.5185], ["Y", 0.5413, 0.1928, 0.8597], ["O", 0.9238, 0.8735, 0.4834], ["Y", 0.764, 0.1156, 0.6677], ["O", 0.4316, 0.5129, 0.8469], ["O", 0.9404, 0.2249, 0.699], ["O", 0.0894, 0.1777, 0.6317], ["O", 0.7133, 0.0401, 0.7398], ["O", 0.0268, 0.4621, 0.7601], ["Y", 0.7741, 0.2311, 0.5672], ["Y", 0.9449, 0.5856, 0.7023], ["Y", 0.7352, 0.229, 0.9503], ["Y", 0.2862, 0.1847, 0.7704], ["Y", 0.0449, 0.7485, 0.5314], ["Y", 0.2735, 0.7656, 0.9251], ["O", 0.4057, 0.1386, 0.9054], ["O", 0.1113, 0.4241, 0.599], ["O", 0.0786, 0.471, 0.6784], ["O", 0.1003, 0.7368, 0.9569], ["Y", 0.2022, 0.2663, 0.5821], ["O", 0.1944, 0.6662, 0.5681], ["Y", 0.9937, 0.986, 0.9234], ["Y", 0.2071, 0.4475, 0.7285], ["Y", 0.2756, 0.5327, 0.5229], ["O", 0.1215, 0.4918, 0.9346]]}, "definitions": "The barrier for holes is the channel's valence edge less the insulator's, and that for electrons is the insulator's conduction edge less the channel's. By our own rule, the glass's valence edge passes over one filled level for every 20 anions, which in oxides usually puts it 0.2 to 0.7 eV under the highest, and with nitrogen can put it further. Its conduction edge passes over up to as many empty levels that are spread over fewer than ten atoms.", "run_times": ["r²SCAN and HSE06 on the channel's crystal in our DFT code (8 atoms): 279 s on 16 vCPUs (AMD EPYC).", "melt, quench and vibrations of the glass with PET-MAD, 6 runs (100 atoms): 794 to 1,457 s each on 4 vCPUs (AMD EPYC, Intel Xeon).", "r²SCAN relaxation of the glass in our DFT code, 6 runs (100 atoms): 71 to 793 s each on 16 vCPUs (AMD EPYC, Intel Xeon).", "levels of the glass in our DFT code, once with HSE06 and twice with dielectric-dependent PBE0, 6 runs (100 atoms): 268 to 374 s each on 16 vCPUs (AMD EPYC, Intel Xeon).", "melt and quench of the insulator on the channel with PET-MAD, 10 runs (235 atoms): 1,057 to 1,634 s each on 16 vCPUs (AMD EPYC).", "r²SCAN relaxation of the stack in our DFT code, 10 runs (235 atoms): 208 to 559 s each on 16 vCPUs (AMD EPYC, Intel Xeon)."]}